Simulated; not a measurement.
{"formula": "C20H8F10O4", "space_group": "P-1", "property": "refractive index and optical absorption", "method": {"name": "r²SCAN+rVV10 by independent particles, moved to HSE06's gap, without excitons, local fields, phonons or spin–orbit coupling", "program": "dft", "known_error": "In our tests on three crystals of molecules or rare-gas atoms the refractive index was 6 to 9% too high, partly because their relaxed cells are denser than the measured ones."}, "notes": ["Local fields, which are strong in a molecule or a molecular ion, would lower the index most along its bonds, and can halve the birefringence, though they hardly changed a carbonate's.", "The onsets rest on HSE06's gap, which is too narrow in such crystals, and leave out excitons, which lower a real edge and so take back much of that error, or reverse it. In our two tests, that gap lay 0.3 and 0.4 eV above the measured edge of absorption.", "The remaining notes are on the crystal's structure and ground state.", "In a crystal of molecules, the gap in r²SCAN+rVV10 was typically 35 to 45% narrower than by G₀W₀ in our tests."], "caution": "The crystal's structure or ground state is in some doubt; see the notes after the results.", "structure": {"cell": {"a": 4.437, "b": 5.505, "c": 18.163, "alpha": 95.35, "beta": 92.42, "gamma": 100.5}, "sites": [["C", "2i", 0.0655, 0.1107, 0.4842], ["C", "2i", 0.2802, 0.1147, 0.4339], ["C", "2i", 0.2966, 0.5933, 0.1383], ["C", "2i", 0.2554, 0.4744, 0.6831], ["C", "2i", 0.3203, 0.7034, 0.8099], ["C", "2i", 0.4048, 0.3467, 0.4039], ["C", "2i", 0.3644, 0.3987, 0.0917], ["C", "2i", 0.4202, 0.6346, 0.2109], ["C", "2i", 0.3873, 0.5123, 0.7614], ["C", "2i", 0.4398, 0.7494, 0.8826], ["H", "2i", 0.0131, 0.719, 0.4975], ["H", "2i", 0.0095, 0.4691, 0.6809], ["H", "2i", 0.3651, -0.0509, 0.4147], ["H", "2i", 0.3021, 0.3043, 0.6541], ["O", "2i", 0.3282, 0.5457, 0.4194], ["O", "2i", 0.3815, 0.686, 0.645], ["F", "2i", 0.1101, 0.7363, 0.1138], ["F", "2i", 0.1314, 0.8477, 0.7866], ["F", "2i", 0.2417, 0.354, 0.0228], ["F", "2i", 0.3449, 0.8217, 0.2544], ["F", "2i", 0.3658, 0.9314, 0.9275]], "relaxed_in": "r²SCAN+rVV10", "starting_structure": "a measured one from the Crystallography Open Database"}, "values": {"refractive_index_at_long_wavelengths": 1.75, "electronic_permittivity": 3.05, "refractive_index_at_589_nm": 1.82, "refractive_index_at_589_nm_by_polarisation": {"at 46° from a": 1.67, "at 24° from b": 1.81, "at 27° from c": 1.97}, "birefringence_at_long_wavelengths": 0.233, "birefringence_at_589_nm": 0.304, "abbe_number": 12, "onset_of_direct_absorption_at_1_per_μm_eV": 3.44, "onset_above_band_gap_eV": 0.19, "onset_of_direct_absorption_at_10_per_μm_eV": 3.44, "direct_absorption_at_589_nm_per_μm": 0, "efficiency_of_an_ideal_solar_cell_0.5_μm_thick_by_direct_absorption_percent": 1.4}, "ground_state": {"method": "r²SCAN+rVV10", "program": "dft", "energy_above_hull_meV_per_atom": 344, "magnetic_order": "none"}, "notes_on_the_results": {"notes": ["Every transition is moved up by 0.75 eV, which makes the least direct gap 3.44 eV, as in HSE06. The band gap in HSE06 is 3.25 eV, and without phonons nothing is absorbed between the two.", "The transition across r²SCAN+rVV10's least direct gap, at Γ, is allowed: its Kane energy 2|p|²/m is 1.76 eV, as a mean over polarisations.", "Some polarisation reaches 1 per μm at 3.44 eV, and each has done so by 4.90 eV. But they don't all reach it at once until 5.31 eV.", "Up to 10 eV, the mean ε₂, smoothed by 0.1 eV, has peaks of 3.1 at 3.8 eV, 4.5 at 5.9 eV and 0.70 at 8.1 eV.", "The remaining notes are on the crystal's structure and ground state.", "The crystal's relaxation moved far from the starting structure.", "Its volume ends 11% smaller and its cell's a ends 15% shorter than in the measured structure from which it began. The calculation leaves out thermal and zero-point expansion."]}, "run_times": {"this_property": ["HSE06 single point with band energies (42 atoms, 24 k-points, bands at 5 k-points): 38 s on 32 vCPUs (Intel Xeon).", "r²SCAN+rVV10 single point with independent-particle optics (42 atoms, 40 k-points, 20-point k-mesh for the optics, 195 bands, k·p interpolation between the k-points): 34 s on 16 vCPUs (Intel Xeon).", "r²SCAN+rVV10 single point with independent-particle optics (42 atoms, 40 k-points, 1 k-point for the optics, 60 empty bands): 22 s on 16 vCPUs (Intel Xeon).", "Together these used 35 vCPU-minutes."]}}